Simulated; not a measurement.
{"formula": "CuV2O6", "space_group": "P-1", "property": "surface energy and band edges", "of": {"face": "(0 1 0)", "termination": "half a plane of Cu, with O at 0.62 Å beneath it as cut"}, "method": {"name": "r²SCAN on a slab", "program": "dft"}, "notes": ["The cut leaves half of one plane on each side, and a face that ends in a whole plane can have very different values.", "The slab is bare and stoichiometric. A learned potential (PET-OMat) chose its cut and starting positions, from which r²SCAN relaxed it.", "The remaining notes are on the crystal's structure and ground state.", "r²SCAN can choose the wrong magnetic order, or give one to a crystal that really has none."], "caution": "Some of these results are doubtful; see the notes after them.", "structure": {"cell": {"a": 3.592, "b": 4.904, "c": 6.681, "alpha": 77.6, "beta": 86.51, "gamma": 73.87}, "sites": [["Cu", "1a", 0, 0, 0], ["V", "2i", 0.2122, 0.548, 0.681], ["O", "2i", 0.081, 0.8651, 0.752], ["O", "2i", 0.2856, 0.2825, 0.8877], ["O", "2i", 0.2733, 0.4688, 0.3986]], "relaxed_in": "r²SCAN", "starting_structure": "a calculated one from the Materials Project", "slab": {"atoms": 54, "thickness_A": 13.8, "surface_cell": {"a": 6.68, "b": 7.18, "gamma": 86.5}}}, "values": {"surface_energy_J_per_m2": null, "ionisation_energy_eV": null, "electron_affinity_eV": null}, "ground_state": {"method": "r²SCAN", "program": "dft", "energy_above_hull_meV_per_atom": 0, "magnetic_order": "ferromagnetic", "kind_of_order_is_decided_in_this_method": false}, "notes_on_the_results": {"notes": ["More than 3.5 Å below the face, neighbouring atoms move 0.7 Å against each other as the slab relaxes, so it may no longer be a piece of this crystal. So its figures are unreliable, and none is given as a value.", "The cut breaks 8.3 Cu–O (1.89 to 1.95 Å) bonds per nm², besides 4.2 Cu–O (2.62 Å) contacts, for the two new faces together.", "The remaining notes are on the crystal's structure and ground state.", "The magnetic order is undecided, since the lowest states are too close to rank with confidence.", "The gap depends on the order: in r²SCAN and on the same k-points, another state, with opposed spins and no net moment, has a gap that is 0.07 eV wider.", "Without a U, the gap in r²SCAN of a compound with moments on an open d shell can be several times too narrow."], "on_the_method": {"known_error": "None applies, since it gives no value."}}, "run_times": {"this_property": ["The learned potential PET-OMat, first guess at the structure, which DFT may not use (9 atoms): 13 s on 4 vCPUs (Intel Xeon).", "The learned potential PET-OMat, screening and relaxations of candidate slabs, 3 runs (at most 96 atoms): from 51 s (1 face) to 5.0 min (15 faces) on 16 vCPUs (Intel Xeon), summing to 7.0 min.", "r²SCAN relaxation in a fixed cell, 5 runs (spin-polarised, cell with vacuum): from 1.8 min (27 atoms, 15 k-points, 9 steps) to 12 min (54 atoms, 9 k-points, 16 steps) on 16 vCPUs (AMD EPYC), summing to 27 min.", "r²SCAN single point, 8 runs (spin-polarised): from 19 s (36 atoms, 6 k-points, cell with vacuum) to 3.5 min (54 atoms, 20 k-points, cell with vacuum) on 16 vCPUs, summing to 12 min.", "r²SCAN single point, 2 runs (9 atoms, spin-polarised): 35 s (108 k-points) and 46 s (120 k-points) on 4 vCPUs (Intel Xeon).", "r²SCAN single point with band energies, 2 runs (spin-polarised, cell with vacuum): 1.8 min (54 atoms, 15 k-points, bands at 29 k-points) and 2.0 min (45 atoms, 18 k-points, bands at 38 k-points) on 16 vCPUs (AMD EPYC).", "r²SCAN single point with band energies (9 atoms, 72 k-points, bands at 1 k-point, spin-polarised): 42 s on 4 vCPUs (Intel Xeon).", "HSE06 single point with band energies (9 atoms, 72 k-points, bands at 4 k-points, spin-polarised): 1.8 min on 16 vCPUs (Intel Xeon).", "HSE06 single point, 2 runs (spin-polarised, cell with vacuum): 6.3 min (27 atoms, 8 k-points) and 13 min (36 atoms, 6 k-points) on 16 vCPUs.", "Together these used 19 vCPU-hours.", "These runs were for 3 cuts of its faces together."]}}